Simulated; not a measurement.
{"formula": "C8H4Br6", "space_group": "C2/c", "property": "refractive index and optical absorption", "method": {"name": "r²SCAN+rVV10 by independent particles, moved to HSE06's gap, without excitons, local fields, phonons or spin–orbit coupling", "program": "dft", "known_error": "In our tests on three crystals of molecules or rare-gas atoms the refractive index was 6 to 9% too high, partly because their relaxed cells are denser than the measured ones."}, "notes": ["Local fields, which are strong in a molecule or a molecular ion, would lower the index most along its bonds, and can halve the birefringence.", "The onsets rest on HSE06's gap, which is too narrow in such crystals, and leave out excitons, which lower a real edge and so take back much of that error, or reverse it. In our two tests, that gap lay 0.3 and 0.4 eV above the measured edge of absorption.", "Coordinates of k are in the reciprocal axes of the conventional cell.", "The remaining notes are on the crystal's structure and ground state.", "In a crystal of molecules, the gap in r²SCAN+rVV10 was typically 35 to 45% narrower than by G₀W₀ in our tests."], "values": {"refractive_index_at_long_wavelengths": 1.92, "electronic_permittivity": 3.67, "refractive_index_at_589_nm": 1.97, "refractive_index_at_589_nm_by_polarisation": {"at 37° from a": 1.91, "along b": 2.0, "at 50° from c": 2.02}, "birefringence_at_long_wavelengths": 0.09, "birefringence_at_589_nm": 0.109, "abbe_number": 22, "onset_of_direct_absorption_at_1_per_μm_eV": 4.16, "onset_above_band_gap_eV": 0.15, "onset_of_direct_absorption_at_10_per_μm_eV": 4.33, "direct_absorption_at_589_nm_per_μm": 0, "efficiency_of_an_ideal_solar_cell_0.5_μm_thick_by_direct_absorption_percent": 0.0}, "structure": {"cell": {"a": 10.139, "b": 6.469, "c": 19.124, "beta": 102.54}, "sites": [["C", "8f", 0.0492, 0.1183, 0.0618], ["C", "8f", 0.0506, 0.1966, 0.494], ["C", "8f", 0.0994, 0.0798, 0.5548], ["C", "8f", 0.1081, 0.2482, 0.1262], ["H", "8f", 0.0913, 0.35, 0.4904], ["H", "8f", 0.1769, 0.145, 0.597], ["Br", "8f", 0.0149, 0.4617, 0.3548], ["Br", "8f", 0.1641, 0.0838, 0.213], ["Br", "8f", 0.229, 0.1091, 0.8934]], "relaxed_in": "r²SCAN+rVV10", "starting_structure": "a measured one from the Crystallography Open Database"}, "ground_state": {"method": "r²SCAN+rVV10", "program": "dft", "energy_above_hull_meV_per_atom": 214, "magnetic_order": "none"}, "notes_on_the_results": {"notes": ["Every transition is moved up by 0.86 eV, which makes the least direct gap 4.12 eV, as in HSE06. The band gap in HSE06 is 4.01 eV, and without phonons nothing is absorbed between the two.", "The transition across r²SCAN+rVV10's least direct gap, at the zone-boundary point k = (1, 0, 0), is weak: its Kane energy 2|p|²/m is 0.10 eV, as a mean over polarisations. The first transition at that point whose mean Kane energy is 1 eV or more lies 1.77 eV higher.", "Some polarisation reaches 1 per μm at 4.13 eV, and at 4.32 eV all of them do, a spread of 0.19 eV. The first polarisation lies nearly perpendicular to the ab plane and the last at 18° from a, 66° apart.", "Up to 11 eV, the mean ε₂, smoothed by 0.1 eV, has peaks of 3.2 at 6.2 eV, 3.0 at 7.6 eV and 4.7 at 10.3 eV."]}, "run_times": {"this_property": ["HSE06 single point with band energies (36 atoms, 9 k-points, bands at 6 k-points): 25 s on 16 vCPUs (Intel Xeon).", "r²SCAN+rVV10 single point with independent-particle optics (36 atoms, 30 k-points, 201 bands, k·p interpolation between the k-points): 27 s on 16 vCPUs (AMD EPYC).", "r²SCAN+rVV10 single point with independent-particle optics (36 atoms, 30 k-points, 1 k-point for the optics, 61 empty bands): 31 s on 16 vCPUs (Intel Xeon).", "Together these used 22 vCPU-minutes."]}}